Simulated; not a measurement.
{"formula": "ZrO1.875Te0.125", "space_group": "P2_1/c", "property": "random alloy", "of": {"alloy": "Zr(O1-xTex)2", "x": 0.062}, "method": {"name": "r²SCAN on a special quasirandom cell of 96 atoms, at 0 K and without the entropy of mixing; the gap is HSE06's without spin–orbit coupling, self-consistent on one k-point, plus what a dense mesh adds in the end members, and with degenerate band edges averaged", "program": "The DFT code, and icet 4.0 for the arrangement", "known_error": "In our tests on 150 semiconductors to which it gave 1 to 4 eV, HSE06 missed the measured gap by 0.3 eV on average, and was up to about 1 eV too narrow in ionic ones."}, "notes": ["In our tests two codes' mixing energies differed by up to 1.3 meV per atom, which here would be 0.03 eV in the interaction parameter.", "The cell holds only 4 Te atoms, so it is a rough stand-in for a random alloy.", "Te is spread evenly over 2 kinds of site, though real atoms may prefer one.", "The formation energy is relative to ω-Zr (lower in r²SCAN than its usual form), O₂ molecules and trigonal Te.", "Coordinates of k are in the reciprocal axes of the conventional cell."], "caution": "Some of these results are doubtful; see the notes after them.", "values": {"band_gap_eV": 3.49, "band_gap_with_spin_orbit_eV": 3.4, "gap_type": null, "bowing_at_this_x_eV": null, "end_members_gaps_in_this_structure_eV": {"ZrO2": 5.21}, "mixing_energy_meV_per_atom": 139.7, "interaction_parameter_eV_per_shared_site": 3.577, "formation_energy_eV_per_atom": -3.426, "density_g_per_cm3": 5.55, "volume_Å3_per_atom": 13.69, "volume_above_vegards_law_percent": 8.5}, "structure": {"cell": {"a": 5.457, "b": 5.473, "c": 5.682, "beta": 104.33}, "sites": [["Zr", "4e", 0.2476, 0.0535, 0.2456], [{"O": 0.938, "Te": 0.062}, "4e", -0.0095, 0.714, 0.6011], [{"O": 0.938, "Te": 0.062}, "4e", 0.4839, 0.2086, 0.6115]], "relaxed_in": "r²SCAN", "starting_structure": "one between the relaxed ZrO2 and ZrTe2, both begun in the structure of ZrO2, which is a measured one from the Crystallography Open Database"}, "ground_state": {"method": "r²SCAN", "program": "dft", "energy_above_hull_meV_per_atom": 148}, "notes_on_the_results": {"notes": ["The cell didn't keep the structure that is given, since its atoms moved up to 1.7 Å from their sites, so its values are those of a distorted form.", "The valence top has only 12% of its weight at Γ and the conduction bottom has only 16% of its weight at zone-boundary point k = (0.5, 0, 0). So the gap is neither direct nor indirect, and may be that of an impurity level within ZrO2's gap.", "The gap with spin–orbit coupling is HSE06's, less the 0.09 eV that the coupling takes from r²SCAN's gap in this cell.", "The bowing has no value, since the end members' structures differ too much. Taken as they stand, the gaps would give 24.20 eV.", "In the form that it relaxes to, ZrTe2 has a gap of 0.36 eV.", "ZrTe2 keeps this space group, but differs much from ZrO2 in its atoms' places or its cell's shape, and the mixing energy and Vegard's law are taken from that form.", "Among measured and predicted phases the hull is of ZrO2 (P2_1/c) and ZrTe2 (P-3m1), and lies 8 meV per atom below those end members.", "An angle of its cell lies 5° from the line between the end members', so it has sheared, and its values may differ from other compositions' for that reason.", "The structure is the supercell's average, in ZrO2's symmetry, and the atoms lie up to 1.67 Å from its sites. A learned potential took the relaxation's first steps, and DFT finished it."]}, "run_times": {"this_property": ["r²SCAN single point, 2 runs (12 atoms): 11 s (72 k-points, spin-polarised) and 20 s (280 k-points) on 4 vCPUs (Intel Xeon).", "r²SCAN relaxation (12 atoms, 72 k-points, 5 steps): 11 s on 4 vCPUs (Intel Xeon).", "r²SCAN single point with band energies (12 atoms, 72 k-points, bands at 148 k-points): 6 s on 16 vCPUs (Intel Xeon).", "r²SCAN single point with band energies, 2 runs (12 atoms, 72 k-points): 5 s (bands at 31 k-points) and 10 s (bands at 10 k-points) on 4 vCPUs (Intel Xeon).", "The learned potential PET-MAD, first guess at the structure, which DFT may not use (12 atoms): 17 s on 4 vCPUs (AMD EPYC).", "r²SCAN single point, 9 runs (12 atoms): from 8 s (36 k-points, light settings) to 42 s (128 k-points) on 4 vCPUs (Intel Xeon), summing to 3.8 min.", "r²SCAN relaxation, 4 runs: from 4 s (12 atoms, 36 k-points, 2 steps) to 72 s (96 atoms, 2×2×2 k-mesh, 9 steps) on 16 vCPUs (AMD EPYC), summing to 1.7 min.", "r²SCAN single point with band energies, 3 runs: from 11 s (12 atoms, 72 k-points, bands at 40 k-points) to 25 s (96 atoms, 1 k-point, bands at 5 k-points) on 16 vCPUs (Intel Xeon), summing to 58 s.", "r²SCAN single point with band energies, 2 runs (12 atoms, 8 k-points, bands at 5 k-points): 8 to 15 s each on 4 vCPUs (Intel Xeon).", "The learned potential PET-MAD, relaxations of the shaken end members, with the choice of their supercell (96 atoms): 70 s on 4 vCPUs (AMD EPYC).", "HSE06 single point with band energies, 3 runs (12 atoms, bands at 5 k-points): from 12 s (40 k-points) to 34 s (8 k-points) on 16 vCPUs, summing to 58 s.", "HSE06 single point with band energies (12 atoms, 48 k-points, bands at 5 k-points): 36 s on 32 vCPUs (Intel Xeon).", "icet and the learned potential PET-MAD, search for a special quasirandom structure, and its relaxation to start DFT from (96 atoms): 2.1 min on 4 vCPUs (Intel Xeon).", "r²SCAN+SOC single point with band energies, 2 runs (12 atoms, 8 k-points, bands at 5 k-points): 16 to 52 s each on 4 vCPUs (Intel Xeon).", "r²SCAN+SOC single point with band energies (96 atoms, 1 k-point, bands at 2 k-points): 34 s on 16 vCPUs (AMD EPYC).", "HSE06 single point with unfolded bands (96 atoms, 1 k-point, bands at 4 k-points): 36 min on 16 vCPUs (Intel Xeon).", "Together these used 12 vCPU-hours.", "Its runs, timed or not, include those on its pure end members."]}}